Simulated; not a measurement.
{"formula": "PbI2", "space_group": "R-3m", "property": "shifts of the vibrations at Γ with pressure", "method": {"name": "harmonic modes at Γ, from force constants by displacements in r²SCAN+rVV10, in cells with 2% less and more volume, with the shape and atoms relaxed", "program": "The DFT code, with our own scripts for the modes and their slopes", "known_error": "In our tests on 14 insulators without moments, half of 62 measured slopes, all under 10 cm⁻¹ per GPa, were met within 0.4, and nine in ten within 1.1."}, "notes": ["A Grüneisen parameter is −d ln ν/d ln V, and a slope is that times the frequency over the bulk modulus, both at zero pressure and 0 K.", "In our tests, two codes' Grüneisen parameters differed by up to 0.15 for lines above 170 cm⁻¹, and mostly by up to 0.4 for those from 90 to 150, and none under 90 was compared. For a line near 90 cm⁻¹ that pressure softens fast, they were −5.9 and −4.4.", "Polar modes are taken at their transverse frequencies.", "The vibrations are calculated without spin–orbit coupling, which can shift them with such heavy atoms.", "The remaining notes are on the crystal's structure and ground state.", "Without spin–orbit coupling, the gap in r²SCAN+rVV10 of a halide of Tl or Pb is typically about 10% too narrow.", "With spin–orbit coupling a gap in r²SCAN+rVV10 is usually too narrow, so it needn't be nearer the real one than the gap without."], "values": {"highest_mode_slope_cm-1_per_GPa": 4.7, "highest_mode_gruneisen_parameter": 0.6, "least_gruneisen_parameter_of_modes_from_50_cm-1": 0.6, "modes": [{"frequency_cm-1": 60, "symmetry": "Eu", "allowed_in": "infrared", "gruneisen_parameter": 1.5, "slope_cm-1_per_GPa": 6.4, "kinetic_energy_and_motion": "Pb 55%, I 45%"}, {"frequency_cm-1": 77, "symmetry": "Eg", "allowed_in": "Raman", "gruneisen_parameter": 0.8, "slope_cm-1_per_GPa": 4.4, "kinetic_energy_and_motion": "I 100%"}, {"frequency_cm-1": 96, "symmetry": "A1g", "allowed_in": "Raman", "gruneisen_parameter": 1.3, "slope_cm-1_per_GPa": 9.2, "kinetic_energy_and_motion": "I 100%"}, {"frequency_cm-1": 114, "symmetry": "A2u", "allowed_in": "infrared", "gruneisen_parameter": 0.6, "slope_cm-1_per_GPa": 4.7, "kinetic_energy_and_motion": "Pb 55%, I 45%"}], "bulk_modulus_GPa": 14, "percent_change_of_axes_for_1_percent_of_volume": {"a": 0.27, "c": 0.47}}, "measured": ["Measured on PbI2 (CdI2 type, P-3m1): bulk modulus 15.44 GPa (298 K, adiabatic, Hill average from single-crystal constants, Brillouin scattering).", "Measured on PbI2 (CdI2 type, P-3m1): bulk modulus 14.71 GPa (298 K, isothermal, Hill average from single-crystal constants, Brillouin scattering).", "Measured on PbI2 (CdI2 type, P-3m1): bulk modulus 14.71 GPa (298 K, isothermal, Hill average of single-crystal elastic constants, Brillouin scattering)."], "structure": {"cell": {"a": 4.561, "c": 21.282}, "sites": [["Pb", "3a", 0, 0, 0], ["I", "6c", 0, 0, 0.245]], "relaxed_in": "r²SCAN+rVV10", "starting_structure": "a measured one from the Crystallography Open Database"}, "ground_state": {"method": "r²SCAN+rVV10", "program": "dft", "energy_above_hull_meV_per_atom": 0, "magnetic_order": "none"}, "notes_on_the_results": {"notes": ["A separate calculation of its harmonic spectrum, by frozen waves, found no imaginary mode at its own wavevectors."]}, "run_times": {"this_property": ["r²SCAN+rVV10 relaxation in a fixed cell, 7 runs (3 atoms, 320 k-points): from 8 s (2 steps) to 14 s (3 steps) on 4 vCPUs (AMD EPYC), summing to 73 s.", "r²SCAN+rVV10 finite-difference Γ-point phonons with their ground state, 3 runs (3 atoms, 108 k-points): 14 to 15 s each on 4 vCPUs (Intel Xeon), summing to 44 s.", "Together these used 7.8 vCPU-minutes."]}}